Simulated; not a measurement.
{"film": "amorphous In–Ga–Zn oxide (In:Ga:Zn = 1:4:1)", "defect": "an oxygen vacancy", "method": "Plane-wave PAW DFT in VASP 6.6.1, with the potentials In_d, Ga_d_GW, Zn, O and H, at 450 eV, in a periodic amorphous cell of about 72 metal atoms, made self-consistent at the one k-point (¼, ¼, ¼). Each run begins with a rough one in PBEsol, which in a charged cell gives a BRMIX warning, as it starts from neutral atoms. Every run is a single point at a structure that r²SCAN relaxed in our DFT code, in a cell that a learned potential had quenched. A defect's structure is a minimum from a search about one site. It needn't be the lowest there, nor its charge the stable one. The cell has one defect for about 100 O, and a uniform background cancels any charge. Its O are matched to the perfect film's by the least movement, which also names any vacant site, and a distance from the defect is from the nearest of that site and its H. The O K edge is the absorption of X-rays by one O's 1s electron, in the dipole approximation, as the mean of three polarisations. The cell is made self-consistent, without spin, with a whole 1s electron or half of one taken from that O and from the cell, in the meta-GGA r²SCAN or LAK. With that density held, the empty levels are found at four special k-points. A line's energy is its level, plus the cost in total energy of the whole hole in the same functional, plus one constant for each method, which puts crystalline ZnO's highest peak at 537.6 eV, the median of seven published spectra, which span 1.1 eV. Lines are Gaussians, 1 eV wide at half height, and there are no vibrations or excitations of a second electron. Everything is for 528 to 548 eV. The edge is where the cross-section first reaches 0.25 Mb, the mean energy is weighted by it, and a peak is a maximum that stands out by 3% of the highest. An initial-state shift is the depth of r²SCAN's 1s level with no hole, less the mean in the perfect cell. For that, the levels of the half of the atoms that lie furthest from the defect are aligned with the perfect cell's. The O is the hydroxyl's, or at a vacancy the one within 4 Å whose level the vacancy changes most, up or down. It's compared with the O at the same site of the perfect film. A film's spectrum would be the mean over all its O. The initial-state shifts aren't corrected for the charged defect's periodic images or background. In, Ga and Zn count as bonded to O within 2.65, 2.35 and 2.5 Å, and to H within 2.45, 2.2 and 2.25, and H to O within 1.3.", "film's_making": "The film is modelled by 8 cubic, periodic and stoichiometric cells of 174 atoms, with no surface and no hydrogen of their own. A learned potential cooled each from a melt, at 10 K/ps from 1,900 to 700 K, at no pressure. r²SCAN relaxed the cells to zero pressure, though a cube keeps a shear stress of about 1 GPa, and aged them: it put a vacancy (neutral, and +2) or a proton at each O, or a hydride beside each metal atom, relaxed, undid that and relaxed again, and kept any form that was over 0.04 eV lower with no O–O or metal–metal bond. A wider search can still find lower ones. A sputtered or ALD film isn't made so, and its structure may differ.", "known_errors": "At three sites in r²SCAN with a whole hole, a 3×3×3 mesh in place of the four k-points changed the cross-section by 1% on average, and moved the edge and peaks by at most 0.1 eV, though a faint peak can come or go. No larger cell was tried, and no second code has repeated a spectrum.", "lab_check": "Six measured peaks of crystalline β-Ga₂O₃, In₂O₃ and Mg(OH)₂ were compared with our nearest ones. On the scale that we had fixed beforehand, from the highest peaks of ZnO and MgO, r²SCAN's with a whole hole were 1.0 eV off on average, or 30% of the peaks' spacing, which misses our bar of 15%. That matched different peaks of MgO, so after seeing the spectra we set the scale here on ZnO alone. On it the miss is 0.5 eV (15%) with a whole hole in either functional, which is no fresh test. Half a hole does as well on the oxides, but gives no separate first peak in the hydroxide. The heights weren't checked, and we found no measured spectrum of a film like these or of a defect.", "series": "O K edges: oxygen vacancies in amorphous In–Ga–Zn oxide (In:Ga:Zn = 1:4:1)", "cell": {"name": "cell 8, site 91", "atoms_with_no_defect": "In12 Ga48 Zn12 O102", "side_Å": 12.8, "film's_density_g/cm³": 5.53}, "charge": "+2", "metals_about_the_vacant_site_in_the_perfect_film": "InGaZn", "atoms_within_4_Å_of_the_defect_or_described_below,_by_their_numbers_in_this_cell,_xyz_in_Å": "the vacant site: 0.00 0.00 0.00; Zn 63: -0.03 -1.51 -1.66; In 0: 1.88 1.03 1.04; O 87: -0.42 0.19 -2.64; Ga 19: -1.61 1.35 -1.76; O 145: 0.66 0.40 2.74; O 74: 1.53 -2.39 -0.51; O 159: 2.55 1.16 -1.19; O 158: -1.67 -2.40 -0.90; O 150: -1.55 2.68 -0.39; Ga 57: -1.15 0.15 2.94; O 147: 1.35 2.86 0.19; O 101: -2.99 0.37 -1.01; O 129: -2.47 0.87 1.85; O 134: -1.78 -1.48 2.29; O 140: 3.11 -0.57 1.36; Ga 56: -3.25 -1.42 -1.30; Ga 15: 3.33 -1.83 0.04; O 157: -0.36 2.84 -2.62; Ga 21: -2.78 2.52 1.07; O 127: 2.25 -1.36 -3.00", "O": "atom 157", "is": "the most changed O within 4 Å", "neighbours_(and_how_many_O_each_metal_has)": "Ga at 1.83 Å (5 O), Ga at 1.93 Å (6 O), Zn at 2.10 Å (4 O), Ga at 2.12 Å (5 O)", "from_the_defect_Å": 3.88, "in_the_perfect_film": "Ga at 1.81 Å (4 O), Ga at 1.89 Å (6 O), Zn at 2.05 Å (5 O)", "moved_from_there_Å": 0.31, "initial-state_shift_in_r²SCAN_eV": 0.71, "of_which_the_change_from_the_perfect_film_eV": 0.53, "absorption_in_the_perfect_film": {"cross-section_in_Mb_at_every_0.5_eV_from_528_eV": {"r²SCAN, whole hole": "0.00 0.00 0.00 0.00 0.00 0.00 0.01 0.04 0.10 0.23 0.48 0.87 1.12 1.18 1.22 1.01 0.75 0.63 0.56 0.54 0.55 0.55 0.53 0.54 0.57 0.66 0.72 0.61 0.48 0.46 0.46 0.47 0.50 0.49 0.48 0.45 0.40 0.40 0.42 0.40 0.37", "r²SCAN, half a hole": "0.00 0.00 0.00 0.00 0.00 0.00 0.02 0.05 0.11 0.22 0.43 0.72 0.94 1.15 1.22 1.11 0.97 0.85 0.75 0.71 0.72 0.67 0.58 0.55 0.63 0.79 0.83 0.70 0.63 0.61 0.62 0.64 0.62 0.59 0.56 0.51 0.48 0.50 0.49 0.46 0.43", "LAK, whole hole": "0.00 0.00 0.00 0.00 0.00 0.00 0.01 0.05 0.12 0.26 0.51 0.88 1.08 1.14 1.17 0.97 0.72 0.60 0.53 0.51 0.53 0.53 0.51 0.51 0.54 0.63 0.69 0.59 0.46 0.44 0.46 0.47 0.49 0.49 0.47 0.45 0.40 0.39 0.41 0.40 0.37"}, "peaks_in_eV_(and_Mb)": {"r²SCAN, whole hole": "534.9 (1.22), 540.9 (0.72), 544.1 (0.50)", "r²SCAN, half a hole": "534.9 (1.22), 540.8 (0.84), 543.5 (0.64)", "LAK, whole hole": "534.9 (1.18), 540.9 (0.69), 544.1 (0.49)"}, "edge_eV": {"r²SCAN, whole hole": 532.54, "r²SCAN, half a hole": 532.59, "LAK, whole hole": 532.47}, "mean_energy_eV": {"r²SCAN, whole hole": 539.06, "r²SCAN, half a hole": 539.39, "LAK, whole hole": 539.05}}, "absorption_with_the_defect": {"cross-section_in_Mb_at_every_0.5_eV_from_528_eV": {"r²SCAN, whole hole": "0.00 0.00 0.00 0.00 0.00 0.00 0.00 0.02 0.06 0.15 0.35 0.65 0.99 1.12 1.10 1.11 0.92 0.74 0.72 0.68 0.62 0.62 0.64 0.63 0.58 0.59 0.71 0.74 0.62 0.52 0.50 0.50 0.54 0.58 0.55 0.48 0.44 0.38 0.33 0.30 0.28", "r²SCAN, half a hole": "0.00 0.00 0.00 0.00 0.00 0.00 0.01 0.03 0.08 0.16 0.31 0.57 0.86 1.01 1.12 1.13 0.96 0.90 0.91 0.82 0.76 0.80 0.79 0.68 0.62 0.69 0.86 0.89 0.78 0.72 0.67 0.66 0.68 0.68 0.65 0.62 0.58 0.49 0.42 0.36 0.33", "LAK, whole hole": "0.00 0.00 0.00 0.00 0.00 0.00 0.00 0.03 0.08 0.19 0.38 0.66 0.96 1.04 1.04 1.07 0.89 0.72 0.70 0.66 0.60 0.60 0.62 0.60 0.55 0.56 0.67 0.71 0.60 0.50 0.48 0.49 0.53 0.58 0.56 0.48 0.43 0.37 0.32 0.30 0.27"}, "peaks_in_eV_(and_Mb)": {"r²SCAN, whole hole": "535.3 (1.12), 541.3 (0.75), 544.5 (0.58)", "r²SCAN, half a hole": "535.2 (1.15), 538.7 (0.81), 541.3 (0.90)", "LAK, whole hole": "535.3 (1.08), 541.3 (0.71), 544.6 (0.58)"}, "edge_eV": {"r²SCAN, whole hole": 532.78, "r²SCAN, half a hole": 532.83, "LAK, whole hole": 532.68}, "mean_energy_eV": {"r²SCAN, whole hole": 539.22, "r²SCAN, half a hole": 539.62, "LAK, whole hole": 539.21}}, "change_from_the_perfect_film_eV": {"edge": {"r²SCAN, whole hole": 0.23, "r²SCAN, half a hole": 0.24, "LAK, whole hole": 0.21}, "mean energy": {"r²SCAN, whole hole": 0.16, "r²SCAN, half a hole": 0.23, "LAK, whole hole": 0.16}}, "run_times": ["r²SCAN ground state, with core levels and field gradients, in VASP, 2 runs (173 to 174 atoms): 534 to 799 s each on 16 vCPUs (AMD EPYC).", "r²SCAN single point with a core hole, and its absorption at that density, in VASP, 2 runs (173 to 174 atoms): 2,341 to 2,763 s each on 16 vCPUs (Intel Xeon).", "r²SCAN single point with half a core hole, and its absorption at that density, in VASP, 2 runs (173 to 174 atoms): 1,437 to 2,263 s each on 16 vCPUs (AMD EPYC, Intel Xeon).", "LAK single point with a core hole, and its absorption at that density, in VASP, 2 runs (173 to 174 atoms): 2,317 to 3,109 s each on 16 vCPUs (AMD EPYC).", "LAK ground state, with core levels and field gradients, in VASP, 2 runs (173 to 174 atoms): 849 to 970 s each on 16 vCPUs (AMD EPYC)."]}